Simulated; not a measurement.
{"property": "capture of carriers at a defect's level", "host": "monoclinic HfO₂", "formula": "HfO2", "space_group": "P2_1/c", "defect": "Nb on a site of Hf next to Si on a site of Hf", "symbol": "Nb_Hf–Si_Hf", "level": "(-2/-3)", "series": ["Capture at the levels of Nb_Hf–Si_Hf in monoclinic HfO₂", "Capture at the (-2/-3) level of Nb_Hf in monoclinic HfO₂, alone and with a neighbouring defect", "Capture at the (-2/-3) level of Si_Hf in monoclinic HfO₂, alone and with a neighbouring defect"], "method": "Every value is calculated by DFT, and not measured, in our plane-wave PAW DFT code. Each is under its method's name: the screened hybrid HSE06; DD-r²SCAN, which is r²SCAN with a share of 1/ε∞ = 0.22 of unscreened exact exchange; the middle-range hybrid HISS; or plain r²SCAN, whose gap is too narrow. The cell has 144 sites, on r²SCAN's lattice, with one mean-value k-point and smooth cutoffs centred on 510 eV (HSE06 and HISS) and 540 eV (DD-r²SCAN and r²SCAN). Each charge's start came from a search of many sites, shapes and spins in r²SCAN and HSE06, on an earlier build. HSE06 relaxed those starts. To find two states that a downhill path joins, one charge's structure is then given the other charge and relaxed. Each method relaxed both states at those spins, and followed each along the line through the minima, with closed shells kept unpolarised. Lower electronic states were searched for at both minima's structures, and not at the other points. The points take a looser SCF tolerance than the default, which moved a test's energy by under 0.2 meV. Where the carrier leaves its orbital on the defect, the difference of the two curves is extended as a straight line. Levels have Kumagai and Oba's correction (Phys. Rev. B 89, 195205), and count from that method's own band edges. The ions beyond the cell are added, as a second vibration that a point charge displaces, to the relaxation energies, Huang–Rhys factors, light, barriers and cross-sections. Cross-sections follow Alkauskas, Yan and Van de Walle (Phys. Rev. B 90, 075202), on each method's anharmonic curves. All take HSE06's electron–phonon coupling with the bands within 26 meV of the edge, uncorrected for the cell's charge, and a point charge's Sommerfeld factor at HSE06's harmonic mean mass. That analysis is by our own code. There is no spin–orbit coupling, dispersion term, vibrational entropy or narrowing of the gap by vibrations.", "lab_check": {"result": "This kind missed most of the marks that were set before it was compared with measurements. Only its levels passed. The figures are HSE06's, mostly for Si, Ge and GaN, and no gate oxide or silicon nitride was checked.", "levels": "Passed in HSE06 and DD-r²SCAN, and missed in the other two. 55 of 57 were found, and missed by 0.13 eV on average (10% of the gap), and by up to 0.67. DD-r²SCAN's missed by 0.13, HISS's by 0.18 and r²SCAN's by 0.28. Differences within a host missed by 0.14 eV, which is 90% of their mean size, though those over 0.2 eV had the right sign in 93% of pairs. The only three in oxides (Ga₂O₃ and ZnO) were all about 0.4 eV too shallow (34 to 71% of their depth). HSE06's gaps of GaN and AlN are 8% too narrow, and the other hybrids' 5 to 16% too wide. Oxides' gaps may be further off.", "relaxation_energies": "Missed. 20 were too large by 0.17 eV on average (53% of the measured mean), as an offset and not a factor, and the other hybrids' were larger still. In GaN about 0.07 eV of that comes from how the measured ones are defined. Changes within a host were good to 28%, and those over 0.1 eV had the right sign in 96% of pairs. Ten phonon energies were 37% too low, largely as they leave out the ions beyond the cell.", "light": "Missed. All 16 energies were too low, by 0.45 eV on average (17%; DD-r²SCAN's missed by 12% and HISS's by 11%) and by up to 1.3 in ZnO, though changes over 0.2 eV within a host all had the right sign. Ten widths in GaN were within 11% on average, but their order was unreliable.", "cross_sections": "Missed badly. 30 of 44 got a value. The 16 that release under three times their relaxation energy were off by a median factor of 10, and by up to 10⁵. The other 14 were off by a median factor of about 6,000, and by up to 10¹⁰ or more, nearly all too low, as were all 7 at attractive centres.", "barriers": "Missed. The cross-sections' own had a value for only 11, which missed by 0.02 eV on average, or as much as their size. Of the 16 classical barriers on the curves, 8 were under 0.1 eV, and the rest were 0.12 to 2.3 eV. So a high barrier or a small cross-section here doesn't show that the real capture is slow."}, "known_error": "A random sample, of 69 levels of 25 defects, was repeated in HSE06 in a cell about twice as large, at one k-point. In gaps over 2 eV the levels moved by 0.3% of the gap on average, the relaxation energies by 1.5% of their mean and the barriers by 5% of theirs. In narrower gaps those were 1.3%, 7% and 27%, the last mostly in a few cases. Cross-sections typically moved under twofold, but at worst by over 10⁵ (in Ge). By the later, fuller set of those repeats, about one in nine distances between the minima, and one in seven Huang–Rhys factors, moved by 10% or more. Searching 26 crossings in all coordinates changed their barriers by about 20% of their mean, and lowered 5 by over 0.1 eV. In a small cell, VASP's HSE06 repeated 172 sums of the two relaxation energies to 0.3% of their mean in the wider gaps, and to 0.5% in the narrower. In one more it ended in another electronic state, and was 55% higher. A barrier that rests on an extended curve is rough. Searching 61 defects again, with three times the random moves, found a lower state at 7 of their 183 stable charges (4%).", "definitions": "Q is the mass-weighted distance along the straight line from the higher charge's minimum (x = 0) to the lower's (x = 1). A charge's relaxation energy is its energy at the other's structure above its own minimum. Its phonon energy is from the cell's curvature along Q about that minimum, and its Huang–Rhys factor counts the phonons in its relaxation. A barrier on the curves is the least classical energy at which the two states meet, with the carrier at its band's edge. Tunnelling or a crossing off the line can make a real activation energy far lower, and a repulsive centre's field adds to it. Marcus's is (released − λ)²/4λ, for the mean relaxation energy λ, where the two are within twofold. A capture is inverted if it releases more than the final charge's relaxation energy. Light's energies are vertical ones, between the level and that band's edge. They're given where they lie in the gap and both charges keep the carrier on the defect, and don't show that it glows. A width is at half height, for a Gaussian. It takes one vibration along the line for all those in the cell, and so is narrower than they would give wherever soft and stiff ones both take part. A cross-section is for direct capture by many phonons alone, into one final structure, and is the coefficient over √(3kT/m), with the density-of-states mass. It leaves out capture through excited or hydrogen-like states, other vibrations, Auger capture and light, so a real one can be far larger. The carrier is taken to be in its band, though many oxides trap holes by themselves. A host's atom between the sites, with an empty site beside it, has sometimes just swung aside by about 1 Å, with its bonds whole. A small v is a vacancy.", "notes_with_values_in_HSE06_unless_they_name_another_method": ["In this host HSE06 traps a hole with no defect, about 0.11 eV from its band's edge. So a defect binds one only by as much as its level is deeper than that.", "Some of these results are doubtful; see the notes after them."], "band_gap_eV": {"HSE06": 5.72, "DD-r²SCAN": 6.58, "HISS": 6.58, "r²SCAN": 4.59}, "level_above_valence_band_eV": {"HSE06": 5.23, "DD-r²SCAN": 5.93, "HISS": 6.06, "r²SCAN": 4.52}, "distance_between_the_minima_u½Å": {"HSE06": 1.8, "DD-r²SCAN": 1.82, "HISS": 1.84, "r²SCAN": 1.72}, "longest_move_of_an_atom_Å": {"HSE06": 0.12, "DD-r²SCAN": 0.12, "HISS": 0.13, "r²SCAN": 0.12}, "part_of_each_relaxation_energy_from_ions_beyond_the_cell_eV": 0.28, "states": [{"charge": -2, "net_spin_μB": 1, "structure_in_HSE06": "One Nb lies on a 7-fold site of Hf, with 7 O at 2.12 to 2.25 Å. One Si lies 0.64 Å from a 7-fold site of Hf, with 3 O at 1.67 to 1.68 Å. Those two atoms are 2.89 Å apart.", "relaxation_energy_eV": {"HSE06": 1.08, "DD-r²SCAN": 1.22, "HISS": 1.3, "r²SCAN": 0.93}, "phonon_energy_meV": {"HSE06": 49, "DD-r²SCAN": 50, "HISS": 52, "r²SCAN": 47}, "Huang_Rhys_factor": {"HSE06": 20.0, "DD-r²SCAN": 22.0, "HISS": 23.0, "r²SCAN": 17.0}}, {"charge": -3, "net_spin_μB": 2, "structure_in_HSE06": "One Nb lies on a 7-fold site of Hf, with 7 O at 2.10 to 2.25 Å. One Si lies 0.51 Å from a 7-fold site of Hf, with 3 O at 1.77 to 1.80 Å. Those two atoms are 2.96 Å apart.", "relaxation_is_a_rough_one_from_an_extended_curve_in": "r²SCAN", "relaxation_energy_eV": {"HSE06": 0.99, "DD-r²SCAN": 1.05, "HISS": 1.14, "r²SCAN": 0.83}, "phonon_energy_meV": {"HSE06": 45, "DD-r²SCAN": 46, "HISS": 47, "r²SCAN": 41}, "Huang_Rhys_factor": {"HSE06": 19.0, "DD-r²SCAN": 20.0, "HISS": 22.0, "r²SCAN": 17.0}}], "electron_capture": {"reaction": "Nb_Hf–Si_Hf(-2) + e⁻ → Nb_Hf–Si_Hf(-3)", "centre": "repulsive", "energy_released_eV": {"HSE06": 0.49, "DD-r²SCAN": 0.65, "HISS": 0.51, "r²SCAN": 0.06}, "barrier_on_the_curves_eV": {"HSE06": 0.08, "DD-r²SCAN": 0.05}, "Marcus's_barrier_eV": {"HSE06": 0.07, "DD-r²SCAN": 0.05, "HISS": 0.1, "r²SCAN": 0.19}, "absorbed_light_that_frees_the_carrier_eV": {"HSE06": 1.57, "DD-r²SCAN": 1.87, "HISS": 1.81, "r²SCAN": 1.0}, "doubts_on_the_cross_section": "The coupling was taken at a minimum beyond the stretch over which the curves follow one orbital, so it may be another orbital's.", "direct_multiphonon_cross_section_at_300_K_cm²": {"HSE06": 4.7e-19, "DD-r²SCAN": 1.4e-18, "HISS": 1.9e-19, "r²SCAN": 3.2e-21}, "its_range_among_the_hybrids_in_decades": 0.9, "in_HSE06": {"coupling_eV_per_u½Å": 0.069, "coupling_taken_at": "Nb_Hf–Si_Hf(-3)", "Sommerfeld_factor_at_300_K": 0.00016, "coefficient_at_300_K_cm³_per_s": 4.4e-12, "cross_section_cm²": {"150 K": 2.1e-20, "450 K": 2.3e-18}, "its_activation_energy_near_300_K_eV": 0.11}}, "hole_capture": {"reaction": "Nb_Hf–Si_Hf(-3) + h⁺ → Nb_Hf–Si_Hf(-2)", "centre": "attractive", "energy_released_eV": {"HSE06": 5.23, "DD-r²SCAN": 5.93, "HISS": 6.06, "r²SCAN": 4.52}, "barrier_rests_on_an_extended_curve_in": "HSE06, DD-r²SCAN, HISS and r²SCAN", "barrier_on_the_curves_eV": {"HSE06": "over 2.5", "DD-r²SCAN": "over 2.5", "HISS": "over 2.5", "r²SCAN": "over 2.5"}, "Marcus's_barrier_eV": {"HSE06": "over 2.5", "DD-r²SCAN": "over 2.5", "HISS": "over 2.5", "r²SCAN": "over 2.5"}, "emitted_light_eV": {"HSE06": 4.15, "DD-r²SCAN": 4.71, "HISS": 4.76, "r²SCAN": 3.59}, "its_width_at_0_K_eV": {"DD-r²SCAN": 0.6, "HISS": 0.63, "r²SCAN": 0.47}, "doubts_on_the_cross_section": "In HSE06 the capture releases over three times its relaxation energy, where one vibration gives far too little, and other routes usually take over. An attractive centre often captures much faster through its hydrogen-like states.", "direct_multiphonon_cross_section_at_300_K_cm²": {"HSE06": "under 1e-24", "DD-r²SCAN": "under 1e-24", "HISS": "under 1e-24", "r²SCAN": "under 1e-24"}, "in_HSE06": {"coupling_eV_per_u½Å": 0.011, "coupling_taken_at": "Nb_Hf–Si_Hf(-2)", "Sommerfeld_factor_at_300_K": 45.0}}, "agreement_between_methods": {"the_level_lies": {"in the gap's upper half": "HSE06, DD-r²SCAN, HISS and r²SCAN"}, "the_lower_barrier_on_the_curves_is": {"the electron's": "HSE06, DD-r²SCAN, HISS and r²SCAN"}, "the_electron's_capture_is": {"not inverted": "HSE06, DD-r²SCAN, HISS and r²SCAN"}, "the_hole's_capture_is": {"inverted": "HSE06, DD-r²SCAN, HISS and r²SCAN"}, "range_of_λ_among_the_hybrids_as_percent_of_its_mean": 16}, "atoms_in_HSE06": {"orbital_that_takes_the_carrier": "By Löwdin's projections at x = 0.5 and one k-point, which can make like atoms differ, it has 60% on Si1 (mostly s), and 3% on the half of the atoms that is furthest from the defect.", "bonds_and_near_distances_that_change_most_Å_from_-2_to_-3": ["O3–Si1 1.682 → 1.797", "O1–Si1 1.669 → 1.775", "O2–Si1 1.670 → 1.771", "Hf2–O2 2.115 → 2.046", "O1–Nb1 2.161 → 2.100", "Hf1–O1 2.087 → 2.030"], "columns": "atom | place at x = 0, in Å from the defect's middle | move to x = 1, in Å | moments at x = 0 and 1, in μB | Bader charges likewise", "nearest_atoms": ["Nb1 | -1.00 0.30 -1.00 | 0.01 -0.02 0.03 | 1.48 1.48 | 2.11 2.11", "Si1 | 1.00 -0.30 1.00 | 0.10 0.04 0.06 | -0.55 0.01 | 2.50 1.84", "O1 | -0.21 0.85 0.94 | -0.10 -0.04 0.01 | -0.03 0.03 | -1.52 -1.49", "O2 | 0.38 -1.57 1.90 | -0.04 -0.05 0.02 | -0.06 0.00 | -1.55 -1.51", "O3 | 0.79 -0.86 -0.57 | -0.03 -0.04 -0.01 | -0.02 0.03 | -1.52 -1.49", "O4 | 0.30 1.83 -1.70 | 0.01 0.00 0.01 | 0.06 0.06 | -1.35 -1.36", "O5 | -1.56 -1.21 -2.44 | 0.00 -0.01 -0.01 | 0.05 0.05 | -1.40 -1.40", "O6 | -2.53 1.44 0.06 | -0.05 0.00 -0.01 | 0.04 0.04 | -1.40 -1.40", "O7 | -2.08 1.36 -2.62 | 0.01 -0.01 0.01 | 0.04 0.04 | -1.40 -1.41", "O8 | -2.01 -1.30 0.23 | -0.03 -0.02 0.00 | 0.03 0.03 | -1.40 -1.40", "O9 | 3.28 -1.37 0.08 | 0.09 -0.05 -0.06 | -0.03 0.00 | -1.38 -1.38", "O10 | 2.77 1.52 -0.07 | 0.08 0.06 -0.04 | -0.03 0.00 | -1.37 -1.36", "O11 | 2.30 1.43 2.74 | 0.06 0.07 0.07 | -0.04 0.00 | -1.36 -1.35", "Hf1 | -1.33 2.46 1.65 | 0.01 -0.03 -0.01 | 0.01 0.03 | 2.77 2.75", "Hf2 | -1.35 -2.75 1.62 | 0.01 0.00 0.01 | -0.01 0.01 | 2.76 2.74"]}, "curves_in_HSE06": {"columns": "x | Q in u½Å | the cell's energy in eV above its own minimum, of Nb_Hf–Si_Hf(-2) | of Nb_Hf–Si_Hf(-3). Brackets mark a point that the curve leaves out, as one charge's electrons are changing their state there or before it, and a dash one that wasn't obtained.", "points": ["-1.68 | -3.03 | 2.518 | –", "-1.21 | -2.18 | 1.385 | –", "-0.79 | -1.43 | 0.600 | –", "-0.39 | -0.71 | 0.146 | (1.139)", "0.00 | 0.00 | 0.000 | 0.711", "0.25 | 0.45 | 0.058 | 0.414", "0.50 | 0.90 | 0.225 | 0.189", "0.75 | 1.35 | 0.487 | 0.048", "1.00 | 1.80 | (0.797) | 0.000", "1.43 | 2.58 | (1.182) | 0.143", "1.88 | 3.39 | – | 0.596", "2.36 | 4.25 | – | 1.390", "2.87 | 5.18 | – | 2.584"]}, "host_crystal": {"primitive_cell_Å": ["5.1136 0.0000 -0.0068", "0.0000 5.1816 0.0000", "-0.8647 0.0000 5.2237"], "supercell_matrix": [[-1, 2, -1], [1, 2, 1], [2, -1, -1]], "nearest_image_Å": 12.4, "means_over_directions_in_r²SCAN": {"optical_permittivity": 4.55, "static_permittivity": 17.6, "mean_longitudinal_optical_phonon_meV": 83}, "masses_of_one_band_and_valley_in_HSE06": {"electron": {"density_of_states": 1.6, "harmonic_mean": 1.3}, "hole": {"density_of_states": 3.1, "harmonic_mean": 2.7}}}, "notes_on_the_results": {"notes_with_values_in_HSE06_unless_they_name_another_method": ["Nb_Hf–Si_Hf(-2) has opposed moments, and may be a broken-symmetry stand-in for its true spin state.", "In the search for starts this pair at -3 lay above its separated parts at every Fermi level, so there it isn't bound, and would last only while they can't move.", "In HSE06 the curves leave out one or more points at or between the minima, from where the energy or slope breaks from their trend, so barriers beyond that are less sure.", "In r²SCAN the carrier moves to other atoms on the way to the valence band, and the curves follow it. Its first orbital might give a lower barrier."]}, "run_times": ["HSE06 relaxation and search for lower electronic states in our DFT code, 3 runs (144 atoms): 33 to 63 s each on one H100.", "HSE06 in our DFT code: both charges' relaxations, the points of both curves, and the searches for lower electronic states (144 atoms): 273 s on one H100.", "HSE06 relaxation of the perfect supercell, and band edges in the primitive cell, in our DFT code (144 atoms): 19 s on one H200.", "HSE06 electron–phonon couplings with the band edges in our DFT code (144 atoms): 215 s on one H100.", "DD-r²SCAN in our DFT code: both charges' relaxations, the points of both curves, and the searches for lower electronic states (144 atoms): 368 s on one H100.", "DD-r²SCAN relaxation of the perfect supercell, and band edges in the primitive cell, in our DFT code (144 atoms): 17 s on one H200.", "HISS in our DFT code: both charges' relaxations, the points of both curves, and the searches for lower electronic states (144 atoms): 324 s on one H100.", "HISS relaxation of the perfect supercell, and band edges in the primitive cell, in our DFT code (144 atoms): 49 s on one H200.", "r²SCAN in our DFT code: both charges' relaxations, the points of both curves, and the searches for lower electronic states (144 atoms): 1,759 s on 32 vCPUs (AMD EPYC 9755).", "r²SCAN relaxation of the perfect supercell, and band edges in the primitive cell, in our DFT code (144 atoms): 20 s on 32 vCPUs (AMD EPYC)."]}